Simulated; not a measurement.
{"formula": "SrCaLa2In4", "space_group": "R-3m", "property": "relaxed structure and formation energy", "method": {"name": "r²SCAN", "program": "dft", "known_error": "On alloys and other crystals with few anions or none in our tests, it missed measured formation enthalpies by 0.05 eV per atom and volumes by 1.5% on average. Its competing phases and elements may have used any of our builds. Put on one zero, their energies agreed within 0.13 meV per atom in nine of ten, but about one magnetic run in fifty ended in another state."}, "notes": ["A learned potential took the relaxation's first steps, and DFT finished it. No distortion of lower symmetry was looked for, except any that an order of spins or orbitals brings, so the crystal may be unstable against one.", "The hull is built from a list of measured and predicted phases of these elements, in the same method. Most of those were relaxed by a learned potential and then loosely by DFT, which in a few left the potential's cell as it was.", "The states at the Fermi level are averaged over about 0.1 eV.", "A label such as In1 counts that element's sites, in the structure's order.", "Our list of phases has no other structure of this formula, so none was compared."], "values": {"formation_energy_eV_per_atom": -0.592, "energy_above_hull_meV_per_atom": 26, "cohesive_energy_eV_per_atom": 3.26, "band_gap_eV": 0.0, "states_at_fermi_level_per_eV_per_atom": 0.6, "unenhanced_sommerfeld_coefficient_mJ_per_K2_per_mol_of_atoms": 1.42, "density_g_per_cm3": 5.8, "volume_Å3_per_atom": 30.95, "magnetic_order": "none", "dimensions_of_bonding": 3, "is_polar": false, "nearest_neighbours_Å": {"La–In": 3.36, "Ca–In": 3.38, "Sr–In": 3.44}, "neighbours": {"Sr": "8 In (6 at 3.44 and 2 at 3.47 Å) and 6 La at 3.98 Å", "Ca": "8 In (2 at 3.38 and 6 at 3.41 Å) and 6 La at 3.93 Å", "La": "8 In (1 at 3.36, 6 at 3.42 and 1 at 3.53 Å), 3 Ca at 3.93 Å and 3 Sr at 3.98 Å", "In1": "4 La (1 at 3.36 and 3 at 3.42 Å), 3 Ca at 3.41 Å and 1 Sr at 3.47 Å", "In2": "1 Ca at 3.38 Å, 4 La (3 at 3.42 and 1 at 3.53 Å) and 3 Sr at 3.44 Å"}, "shortest_distances_of_other_pairs_Å": {"In–In": 3.92}, "lowest_mixture_of_other_formulas": [{"formula": "LaIn", "space_group": "I4/mmm", "share_of_atoms": 0.5, "formation_energy_eV_per_atom": -0.66, "structure_is_from": "our own calculations"}, {"formula": "SrIn", "space_group": "Fdd2", "share_of_atoms": 0.25, "formation_energy_eV_per_atom": -0.564, "structure_is_from": "the Materials Project"}, {"formula": "CaIn", "space_group": "I4/mmm", "share_of_atoms": 0.25, "formation_energy_eV_per_atom": -0.586, "structure_is_from": "the Materials Project"}], "energy_above_that_mixture_meV_per_atom": 26}, "structure": {"cell": {"a": 5.587, "c": 27.484}, "sites": [["Sr", "3a", 0, 0, 0], ["Ca", "3b", 0, 0, 0.5], ["La", "6c", 0, 0, 0.2485], ["In", "6c", 0, 0, 0.1262], ["In", "6c", 0, 0, 0.3769]], "relaxed_in": "r²SCAN", "before_relaxation": {"source": "a calculated one from the Alexandria database", "space_group": "R-3m", "cell": {"a": 5.594, "c": 27.479}, "sites": [["Sr", "3a", 0, 0, 0], ["Ca", "3b", 0, 0, 0.5], ["La", "6c", 0, 0, 0.2485], ["In", "6c", 0, 0, 0.1263], ["In", "6c", 0, 0, 0.3765]]}}, "notes_on_the_results": {"notes": ["The formation energy is relative to fcc Sr (ferromagnetic in r²SCAN, unlike the real metal; the moments lower that metal by about 8 meV per Sr atom), fcc Ca, double hcp La and tetragonal In.", "No lower state came from starting with parallel or opposed spins."]}, "run_times": {"relaxation_and_ground_state": ["The learned potential PET-MAD, first guess at the structure, which DFT may not use (8 atoms): 12 s on 4 vCPUs (Intel Xeon).", "r²SCAN single point, 7 runs (8 atoms): from 8 s (196 k-points, light settings) to 24 s (196 k-points, spin-polarised, light settings) on 4 vCPUs (AMD EPYC), summing to 90 s.", "r²SCAN single point, 4 runs (16 atoms, spin-polarised, light settings): from 10 s (98 k-points) to 18 s (100 k-points) on 16 vCPUs (AMD EPYC), summing to 57 s.", "r²SCAN relaxation (8 atoms, 196 k-points, 4 steps): 9 s on 16 vCPUs (AMD EPYC).", "r²SCAN single point with band energies (8 atoms, 196 k-points, bands at 98 k-points): 10 s on 16 vCPUs (AMD EPYC).", "Together these used 27 vCPU-minutes."]}}